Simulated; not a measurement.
{"formula": "Sr2In3Ga", "space_group": "Cm", "property": "Bader charges", "method": {"name": "r²SCAN, with Bader's analysis of the density", "program": "our DFT code", "known_error": "In our tests on over 100 crystals, our DFT code's and VASP's mean charges of an element differed by 0.01 e in the median, and by about 0.3 e at most, in perchlorates, where our DFT code's match a calculation with all the electrons."}, "notes": ["Sites are numbered by element in the order of the structure's list, and are given only where an element's atoms differ by 0.05 e or more.", "A Bader charge is not an oxidation state: in a salt it's usually smaller, and in an alloy it also counts how the atoms share the space.", "Our own script averages the atoms' charges, and gives any maximum of the density on a bond between two like atoms of a non-metal or metalloid to those atoms.", "Electrons between the atoms, as in an electride, count as an atom's unless the density has a maximum there."], "values": {"mean_charges_e": {"Sr": 1.32, "In": -0.65, "Ga": -0.69}, "charges_of_unlike_sites_e": {"In1": -0.63, "In2": -0.69, "In3": -0.63}, "mean_basin_volumes_Å3": {"Sr": 21.4, "In": 32.9, "Ga": 28.4}}, "structure": {"cell": {"a": 11.635, "b": 5.027, "c": 8.097, "beta": 134.13}, "sites": [["Sr", "2a", 0, 0, 0], ["Sr", "2a", 0.0876, 0, 0.5866], ["In", "2a", 0.3754, 0, 0.1883], ["In", "2a", 0.3937, 0, 0.59], ["In", "2a", 0.7064, 0, 0.3885], ["Ga", "2a", 0.7078, 0, 0.0268]], "relaxed_in": "r²SCAN", "starting_structure": "a calculated one from the Alexandria database"}, "ground_state": {"method": "r²SCAN", "program": "our DFT code", "energy_above_hull_meV_per_atom": 46, "magnetic_order": "none"}, "run_times": {"this_property": ["Our DFT code, r²SCAN single point with Bader charges (6 atoms, 540 k-points): 46 s on 4 vCPUs (AMD EPYC)."]}}